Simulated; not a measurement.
{"formula": "TaVCr", "space_group": "Imma", "property": "relaxed structure and formation energy", "method": {"name": "r²SCAN", "program": "dft", "known_error": "On alloys and other crystals with few anions or none in our tests, it missed measured formation enthalpies by 0.05 eV per atom and volumes by 1.5% on average. Its competing phases and elements may have used any of our builds. Put on one zero, their energies agreed within 0.13 meV per atom in nine of ten, but about one magnetic run in fifty ended in another state."}, "notes": ["A learned potential took the relaxation's first steps, and DFT finished it. No distortion of lower symmetry was looked for, except any that an order of spins or orbitals brings, so the crystal may be unstable against one.", "The values with spin–orbit coupling rest on a further run, with no atom moved. All the others leave it out.", "The hull is built from a list of measured and predicted phases of these elements, in the same method. Most of those were relaxed by a learned potential and then loosely by DFT, which in a few left the potential's cell as it was.", "In our tests the cohesive energies of 22 transition metals missed by 0.4 eV per atom on average, and a compound carries its elements' errors in proportion.", "The states at the Fermi level are averaged over about 0.1 eV.", "The formation energy is relative to bcc Ta, bcc V and antiferromagnetic bcc Cr.", "Our list of phases has no other structure of this formula, so none was compared.", "r²SCAN puts the magnetic metals Cr, Fe and Co too low in energy beside many of their compounds, so one that has been made can seem unstable, most of all where that element is among its competing phases. In our tests, the formation energies of CoSb, Co₂P, Zr₂Co, HfCo₂, FeGe, FeSi and Cr₃Si lay about 0.1 to 0.2 eV per atom above measured ones, but those of Pt's alloys with Cr or Fe (CrPt₃, FePt, FePt₃ and Fe₃Pt) lay about as far below."], "values": {"formation_energy_eV_per_atom": -0.102, "energy_above_hull_meV_per_atom": 0, "cohesive_energy_eV_per_atom": 5.47, "band_gap_eV": 0.0, "states_at_fermi_level_per_eV_per_atom": 0.44, "unenhanced_sommerfeld_coefficient_mJ_per_K2_per_mol_of_atoms": 1.04, "density_g_per_cm3": 11.0, "volume_Å3_per_atom": 14.28, "magnetic_order": "none", "formation_energy_with_spin_orbit_eV_per_atom": -0.105, "band_gap_with_spin_orbit_eV": 0.0, "states_at_fermi_level_with_spin_orbit_per_eV_per_atom": 0.45, "dimensions_of_bonding": 3, "is_polar": false, "nearest_neighbours_Å": {"Cr–Cr": 2.45, "V–Cr": 2.47, "Ta–Cr": 2.88}, "neighbours": {"Ta": "6 Cr (2 at 2.88 and 4 at 2.92 Å), 6 V (4 at 2.89 and 2 at 2.91 Å) and 4 Ta (2 at 3.02 and 2 at 3.04 Å)", "V": "4 Cr at 2.47 Å, 2 V at 2.50 Å and 6 Ta (4 at 2.89 and 2 at 2.91 Å) [icosahedron]", "Cr": "2 Cr at 2.45 Å, 4 V at 2.47 Å and 6 Ta (2 at 2.88 and 4 at 2.92 Å) [icosahedron]"}, "lowest_mixture_of_other_formulas": [{"formula": "Ta2V3Cr", "space_group": "R-3m", "share_of_atoms": 0.667, "formation_energy_eV_per_atom": -0.139, "structure_is_by_analogy": true}, {"formula": "Cr", "share_of_atoms": 0.222}, {"formula": "Ta", "space_group": "P-42_1m", "share_of_atoms": 0.111, "formation_energy_eV_per_atom": -0.01, "lies_below_the_elements_reference": true, "structure_is_from": "the Materials Project"}], "energy_above_that_mixture_meV_per_atom": -9}, "structure": {"cell": {"a": 4.906, "b": 5.009, "c": 6.976}, "sites": [["Ta", "4e", 0, 0.25, 0.6238], ["V", "4a", 0, 0, 0], ["Cr", "4c", 0.25, 0.25, 0.25]], "relaxed_in": "r²SCAN", "before_relaxation": {"source": "a calculated one from the Open Quantum Materials Database", "space_group": "Imma", "cell": {"a": 4.919, "b": 5.001, "c": 6.991}, "sites": [["Ta", "4e", 0, 0.25, 0.6238], ["V", "4a", 0, 0, 0], ["Cr", "4c", 0.25, 0.25, 0.25]]}}, "notes_on_the_results": {"notes": ["The relaxed crystal is itself among the listed phases, one built by analogy with a form of NbVCr.", "No lower state came from starting with parallel or opposed spins."]}, "run_times": {"relaxation_and_ground_state": ["The learned potential PET-OMat, first guess at the structure, which DFT may not use (6 atoms): 9 s on 4 vCPUs (Intel Xeon).", "r²SCAN single point, 12 runs: from 7 s (6 atoms, 7×7×7 k-mesh, light settings) to 30 s (12 atoms, 192 k-points, spin-polarised, light settings) on 4 vCPUs (AMD EPYC), summing to 3.2 min.", "r²SCAN single point, 5 runs (spin-polarised, light settings): from 11 s (12 atoms, 192 k-points) to 24 s (24 atoms, 96 k-points) on 16 vCPUs (AMD EPYC), summing to 93 s.", "r²SCAN relaxation (6 atoms, 432 k-points, 5 steps): 15 s on 4 vCPUs (AMD EPYC).", "r²SCAN relaxation, 4 runs (6 atoms, 432 k-points, spin-polarised): from 14 s (8 steps) to 23 s (7 steps) on 16 vCPUs (AMD EPYC), summing to 74 s.", "r²SCAN single point, 3 runs (spin-polarised, light settings): from 35 s (6 atoms, 7×7×7 k-mesh) to 80 s (12 atoms, 192 k-points) on 4 vCPUs (AMD EPYC), summing to 2.5 min.", "r²SCAN single point with band energies (6 atoms, 8×8×8 k-mesh, bands at 369 k-points): 19 s on 4 vCPUs (AMD EPYC).", "r²SCAN single point with density of states (6 atoms, 192 k-points, 1,536-point k-mesh for the density of states): 16 s on 4 vCPUs (AMD EPYC).", "r²SCAN+SOC single point with density of states (6 atoms, 192 k-points, 1,536-point k-mesh for the density of states): 19 s on 16 vCPUs (AMD EPYC).", "Together these used 77 vCPU-minutes."]}}